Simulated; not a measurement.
{"formula": "C32H20Br4N6NiS4", "space_group": "P-1", "property": "Bader charges", "method": {"name": "r²SCAN+rVV10, with Bader's analysis of the density", "program": "our DFT code", "known_error": "In our tests on over 100 crystals, our DFT code's and VASP's mean charges of an element differed by 0.01 e in the median, and by about 0.3 e at most, in perchlorates, where our DFT code's match a calculation with all the electrons."}, "notes": ["Sites are numbered by element in the order of the structure's list, and are given only where an element's atoms differ by 0.05 e or more.", "A Bader charge is not an oxidation state: in a salt it's usually smaller, and in an alloy it also counts how the atoms share the space.", "Our own script averages the atoms' charges, and gives any maximum of the density on a bond between two like atoms of a non-metal or metalloid to those atoms."], "caution": "The crystal's structure or ground state is in some doubt; see the notes after the results.", "structure": {"cell": {"a": 8.728, "b": 9.212, "c": 10.813, "alpha": 76.27, "beta": 78.59, "gamma": 83.98}, "sites": [["Ni", "1a", 0, 0, 0], ["C", "2i", 0.0591, 0.1426, 0.7086], ["C", "2i", 0.0692, 0.9394, 0.2754], ["C", "2i", 0.1039, 0.6981, 0.7206], ["C", "2i", 0.1272, 0.2313, 0.5897], ["C", "2i", 0.145, 0.946, 0.3772], ["C", "2i", 0.1516, 0.6061, 0.6337], ["C", "2i", 0.2127, 0.7784, 0.7479], ["C", "2i", 0.2859, 0.4368, 0.0655], ["C", "2i", 0.308, 0.5988, 0.5748], ["C", "2i", 0.3416, 0.3518, 0.1734], ["C", "2i", 0.343, 0.4118, 0.9425], ["C", "2i", 0.4124, 0.6826, 0.6037], ["C", "2i", 0.4588, 0.2391, 0.1577], ["C", "2i", 0.4617, 0.3008, 0.9299], ["C", "2i", 0.479, 0.8526, 0.7256], ["C", "2i", 0.4791, 0.7866, 0.9647], ["N", "2i", 0.1881, 0.3091, 0.4955], ["N", "2i", 0.214, 0.955, 0.4563], ["N", "2i", 0.3634, 0.7692, 0.6899], ["H", "2i", -0.0165, 0.7092, 0.7684], ["H", "2i", 0.0682, 0.5416, 0.6112], ["H", "2i", 0.1832, 0.851, 0.8158], ["H", "2i", 0.2932, 0.3714, 0.2688], ["H", "2i", 0.2963, 0.4761, 0.8593], ["H", "2i", 0.3478, 0.5293, 0.5056], ["H", "2i", 0.3868, 0.873, 0.9781], ["H", "2i", 0.4187, 0.9569, 0.7448], ["H", "2i", 0.4275, 0.1223, 0.3581], ["H", "2i", 0.4643, 0.3156, 0.4391], ["S", "2i", 0.1471, 0.041, 0.1237], ["S", "2i", 0.1433, 0.1424, 0.8416], ["Br", "2i", 0.1291, 0.5934, 0.0858], ["Br", "2i", 0.4511, 0.7283, 0.2385]], "relaxed_in": "r²SCAN+rVV10", "starting_structure": "a measured one from the Crystallography Open Database"}, "values": {"mean_charges_e": {"Ni": 0.52, "C": 0.18, "N": -1.31, "H": 0.11, "S": -0.14, "Br": -0.07}, "charges_of_unlike_sites_e": {"C1": -0.02, "C2": -0.04, "C3": 0.04, "C4": 0.92, "C5": 0.92, "C6": 0.0, "C7": 0.46, "C8": -0.1, "C9": 0.03, "C10": 0.0, "C11": 0.06, "C12": 0.46, "C13": 0.0, "C14": -0.1, "C15": 0.28, "C16": 0.02, "H1": 0.12, "H2": 0.12, "H3": 0.15, "H4": 0.11, "H5": 0.08, "H6": 0.1, "H7": 0.1, "H8": 0.09, "H9": 0.11, "H10": 0.15}, "mean_basin_volumes_Å3": {"Ni": 13.8, "C": 10.2, "N": 18.3, "H": 5.9, "S": 25.9, "Br": 35.2}}, "ground_state": {"method": "r²SCAN+rVV10", "program": "our DFT code", "energy_above_hull_meV_per_atom": 355, "magnetic_order": "none"}, "notes_on_the_results": {"notes": ["The remaining notes are on the crystal's structure and ground state.", "In our tests on crystals of molecules, so narrow a gap in r²SCAN+rVV10 was typically 40 to 50% narrower than HSE06's."]}, "run_times": {"this_property": ["Our DFT code, r²SCAN+rVV10 single point with Bader charges (67 atoms, 48 k-points): 69 s on 16 vCPUs (Intel Xeon)."]}}